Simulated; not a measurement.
{"formula": "CoP2", "space_group": "Pnnm", "property": "Bader charges", "method": {"name": "r²SCAN, with Bader's analysis of the density", "program": "our DFT code", "known_error": "In our tests on over 100 crystals, our DFT code's and VASP's mean charges of an element differed by 0.01 e in the median, and by about 0.3 e at most, in perchlorates, where our DFT code's match a calculation with all the electrons."}, "notes": ["A Bader charge is not an oxidation state: in a salt it's usually smaller, and in an alloy it also counts how the atoms share the space.", "Our own script averages the atoms' charges, and gives any maximum of the density on a bond between two like atoms of a non-metal or metalloid to those atoms.", "Electrons between the atoms, as in an electride, count as an atom's unless the density has a maximum there.", "The remaining notes are on the crystal's structure and ground state.", "A measured crystal that otherwise matches it is reported with a distortion to a lower symmetry, which the calculated one lacks.", "r²SCAN puts the magnetic metals Cr, Fe and Co too low in energy beside many of their compounds, so one that has been made can seem unstable, most of all where that element is among its competing phases."], "structure": {"cell": {"a": 4.755, "b": 5.536, "c": 2.955}, "sites": [["Co", "2a", 0, 0, 0], ["P", "4g", 0.1791, 0.3715, 0]], "relaxed_in": "r²SCAN", "starting_structure": "a calculated one from the Alexandria database"}, "values": {"mean_charges_e": {"Co": 0.22, "P": -0.11}, "mean_basin_volumes_Å3": {"Co": 9.8, "P": 14.5}}, "ground_state": {"method": "r²SCAN", "program": "our DFT code", "energy_above_hull_meV_per_atom": 36, "magnetic_order": "none"}, "notes_on_the_results": {"notes": ["The remaining notes are on the crystal's structure and ground state.", "The crystal lies 36 meV per atom above another structure of this formula, a measured one (COD 1536136) in space group P2_1/c."]}, "run_times": {"this_property": ["Our DFT code, r²SCAN single point with Bader charges (6 atoms, 1,120 k-points): 18 s on 4 vCPUs (AMD EPYC)."]}}